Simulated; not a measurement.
{"series": "Responses to fields and strains: Al0.75Sc0.25N with n Y on cation sites, in a cell of 48 formula units, as a film at 0% strain", "what_changes": "the number n", "about": "These values are gathered from the members' own records, and the series may have further members that aren't given here. A pair of members is compared in the methods that have both. The methods disagree on it if two put it in opposite orders, each by more than any stated margin, and it's otherwise too close to tell if one is within that margin. Signs are counted likewise. A percentage is null where the mean size is within the margin. Agreement between methods doesn't show that they're right.", "quantities": [{"quantity": "the wurtzite phase's static permittivity along c", "methods_and_checks": ["DFT, for one domain at 0 K, from structures that the learned potential PET-MAD proposed. Each functional has its own relaxations. Against measurements, the static permittivity of stress-free cells in r²SCAN+rVV10 had errors of −35 to +15% (9 values) in AlN and its alloys."], "members": [{"member": "n = 0 (Al36Sc12N48)", "r²SCAN+rVV10": 11.97, "r²SCAN": 11.98, "PBEsol": 12.8, "LDA": 12.58}, {"member": "n = 4 (Al32Sc12Y4N48)", "r²SCAN+rVV10": 13.29, "r²SCAN": 13.32, "PBEsol": 14.24, "LDA": 14.0}, {"member": "n = 8 (Al28Sc12Y8N48)", "r²SCAN+rVV10": 14.36, "r²SCAN": 14.39, "PBEsol": 15.45, "LDA": 15.21}], "agreement": {"margin": 0.05, "all methods": {"on_each_member's_sign": {"agree": 3, "disagree": 0}, "on_each_pair's_order": {"agree": 3, "disagree": 0}}, "r²SCAN against r²SCAN+rVV10": {"on_each_member's_sign": {"agree": 3, "disagree": 0}, "on_each_pair's_order": {"agree": 3, "disagree": 0}, "mean_difference": 0.0233, "mean_absolute_difference_as_percent_of_the_mean_size": 0.2, "mean_absolute_difference_in_changes_between_members_as_percent_of_their_mean_size": 0.8}, "PBEsol against r²SCAN+rVV10": {"on_each_member's_sign": {"agree": 3, "disagree": 0}, "on_each_pair's_order": {"agree": 3, "disagree": 0}, "mean_difference": 0.957, "mean_absolute_difference_as_percent_of_the_mean_size": 7.2, "mean_absolute_difference_in_changes_between_members_as_percent_of_their_mean_size": 10.9}, "LDA against r²SCAN+rVV10": {"on_each_member's_sign": {"agree": 3, "disagree": 0}, "on_each_pair's_order": {"agree": 3, "disagree": 0}, "mean_difference": 0.723, "mean_absolute_difference_as_percent_of_the_mean_size": 5.5, "mean_absolute_difference_in_changes_between_members_as_percent_of_their_mean_size": 10.0}}}, {"quantity": "the wurtzite phase's e33, in C/m²", "methods_and_checks": ["DFT, for one domain at 0 K, from structures that the learned potential PET-MAD proposed. Each functional has its own relaxations. Against measurements, the constants e of stress-free cells in r²SCAN+rVV10 had errors of −13 to +24% (14 values) in AlN and its alloys."], "members": [{"member": "n = 0 (Al36Sc12N48)", "r²SCAN+rVV10": 2.25, "r²SCAN": 2.17, "PBEsol": 2.37, "LDA": 2.5}, {"member": "n = 4 (Al32Sc12Y4N48)", "r²SCAN+rVV10": 2.38, "r²SCAN": 2.31, "PBEsol": 2.53, "LDA": 2.65}, {"member": "n = 8 (Al28Sc12Y8N48)", "r²SCAN+rVV10": 2.54, "r²SCAN": 2.45, "PBEsol": 2.73, "LDA": 2.87}], "agreement": {"margin": 0.015, "all methods": {"on_each_member's_sign": {"agree": 3, "disagree": 0}, "on_each_pair's_order": {"agree": 3, "disagree": 0}}, "r²SCAN against r²SCAN+rVV10": {"on_each_member's_sign": {"agree": 3, "disagree": 0}, "on_each_pair's_order": {"agree": 3, "disagree": 0}, "mean_difference": -0.08, "mean_absolute_difference_as_percent_of_the_mean_size": 3.3, "mean_absolute_difference_in_changes_between_members_as_percent_of_their_mean_size": 6.9}, "PBEsol against r²SCAN+rVV10": {"on_each_member's_sign": {"agree": 3, "disagree": 0}, "on_each_pair's_order": {"agree": 3, "disagree": 0}, "mean_difference": 0.153, "mean_absolute_difference_as_percent_of_the_mean_size": 6.4, "mean_absolute_difference_in_changes_between_members_as_percent_of_their_mean_size": 24.1}, "LDA against r²SCAN+rVV10": {"on_each_member's_sign": {"agree": 3, "disagree": 0}, "on_each_pair's_order": {"agree": 3, "disagree": 0}, "mean_difference": 0.283, "mean_absolute_difference_as_percent_of_the_mean_size": 11.9, "mean_absolute_difference_in_changes_between_members_as_percent_of_their_mean_size": 27.6}}}, {"quantity": "the wurtzite phase's d33 with its plane clamped, in pm/V", "methods_and_checks": ["DFT, for one domain at 0 K, from structures that the learned potential PET-MAD proposed. Each functional has its own relaxations. Against measurements, the constants d of stress-free cells in r²SCAN+rVV10 had errors of −22 to +28% (9 values) in AlN and its alloys."], "members": [{"member": "n = 0 (Al36Sc12N48)", "r²SCAN+rVV10": 9.06, "r²SCAN": 8.67, "PBEsol": 10.56, "LDA": 10.86}, {"member": "n = 4 (Al32Sc12Y4N48)", "r²SCAN+rVV10": 10.6, "r²SCAN": 10.25, "PBEsol": 12.61, "LDA": 12.75}, {"member": "n = 8 (Al28Sc12Y8N48)", "r²SCAN+rVV10": 13.05, "r²SCAN": 12.55, "PBEsol": 15.88, "LDA": 16.09}], "agreement": {"margin": 0.05, "all methods": {"on_each_member's_sign": {"agree": 3, "disagree": 0}, "on_each_pair's_order": {"agree": 3, "disagree": 0}}, "r²SCAN against r²SCAN+rVV10": {"on_each_member's_sign": {"agree": 3, "disagree": 0}, "on_each_pair's_order": {"agree": 3, "disagree": 0}, "mean_difference": -0.413, "mean_absolute_difference_as_percent_of_the_mean_size": 3.8, "mean_absolute_difference_in_changes_between_members_as_percent_of_their_mean_size": 3.8}, "PBEsol against r²SCAN+rVV10": {"on_each_member's_sign": {"agree": 3, "disagree": 0}, "on_each_pair's_order": {"agree": 3, "disagree": 0}, "mean_difference": 2.11, "mean_absolute_difference_as_percent_of_the_mean_size": 19.4, "mean_absolute_difference_in_changes_between_members_as_percent_of_their_mean_size": 33.3}, "LDA against r²SCAN+rVV10": {"on_each_member's_sign": {"agree": 3, "disagree": 0}, "on_each_pair's_order": {"agree": 3, "disagree": 0}, "mean_difference": 2.33, "mean_absolute_difference_as_percent_of_the_mean_size": 21.4, "mean_absolute_difference_in_changes_between_members_as_percent_of_their_mean_size": 31.1}}}, {"quantity": "the wurtzite phase's thickness coupling kt², in %", "methods_and_checks": ["DFT, for one domain at 0 K, from structures that the learned potential PET-MAD proposed. Each functional has its own relaxations. Against measurements, the coupling of stress-free cells in r²SCAN+rVV10 had errors of −4 to +94% (7 values) in AlN and its alloys."], "members": [{"member": "n = 0 (Al36Sc12N48)", "r²SCAN+rVV10": 16.1, "r²SCAN": 15.1, "PBEsol": 18.1, "LDA": 19.6}, {"member": "n = 4 (Al32Sc12Y4N48)", "r²SCAN+rVV10": 17.6, "r²SCAN": 16.7, "PBEsol": 20.2, "LDA": 21.4}, {"member": "n = 8 (Al28Sc12Y8N48)", "r²SCAN+rVV10": 20.7, "r²SCAN": 19.5, "PBEsol": 24.1, "LDA": 25.5}], "agreement": {"margin": 0.15, "all methods": {"on_each_member's_sign": {"agree": 3, "disagree": 0}, "on_each_pair's_order": {"agree": 3, "disagree": 0}}, "r²SCAN against r²SCAN+rVV10": {"on_each_member's_sign": {"agree": 3, "disagree": 0}, "on_each_pair's_order": {"agree": 3, "disagree": 0}, "mean_difference": -1.03, "mean_absolute_difference_as_percent_of_the_mean_size": 5.7, "mean_absolute_difference_in_changes_between_members_as_percent_of_their_mean_size": 6.5}, "PBEsol against r²SCAN+rVV10": {"on_each_member's_sign": {"agree": 3, "disagree": 0}, "on_each_pair's_order": {"agree": 3, "disagree": 0}, "mean_difference": 2.67, "mean_absolute_difference_as_percent_of_the_mean_size": 14.7, "mean_absolute_difference_in_changes_between_members_as_percent_of_their_mean_size": 30.4}, "LDA against r²SCAN+rVV10": {"on_each_member's_sign": {"agree": 3, "disagree": 0}, "on_each_pair's_order": {"agree": 3, "disagree": 0}, "mean_difference": 4.03, "mean_absolute_difference_as_percent_of_the_mean_size": 22.2, "mean_absolute_difference_in_changes_between_members_as_percent_of_their_mean_size": 28.3}}}, {"quantity": "the wurtzite phase's C33, in GPa", "methods_and_checks": ["DFT, for one domain at 0 K, from structures that the learned potential PET-MAD proposed. Each functional has its own relaxations. Against measurements, the stiffness of stress-free cells in r²SCAN+rVV10 had errors of −16 to +14% (19 values) in AlN and its alloys."], "members": [{"member": "n = 0 (Al36Sc12N48)", "r²SCAN+rVV10": 248.0, "r²SCAN": 251.0, "PBEsol": 224.0, "LDA": 230.0}, {"member": "n = 4 (Al32Sc12Y4N48)", "r²SCAN+rVV10": 224.0, "r²SCAN": 225.0, "PBEsol": 201.0, "LDA": 208.0}, {"member": "n = 8 (Al28Sc12Y8N48)", "r²SCAN+rVV10": 194.0, "r²SCAN": 195.0, "PBEsol": 172.0, "LDA": 178.0}], "agreement": {"margin": 1.5, "all methods": {"on_each_member's_sign": {"agree": 3, "disagree": 0}, "on_each_pair's_order": {"agree": 3, "disagree": 0}}, "r²SCAN against r²SCAN+rVV10": {"on_each_member's_sign": {"agree": 3, "disagree": 0}, "on_each_pair's_order": {"agree": 3, "disagree": 0}, "mean_difference": 1.67, "mean_absolute_difference_as_percent_of_the_mean_size": 0.8, "mean_absolute_difference_in_changes_between_members_as_percent_of_their_mean_size": 3.7}, "PBEsol against r²SCAN+rVV10": {"on_each_member's_sign": {"agree": 3, "disagree": 0}, "on_each_pair's_order": {"agree": 3, "disagree": 0}, "mean_difference": -23.0, "mean_absolute_difference_as_percent_of_the_mean_size": 10.4, "mean_absolute_difference_in_changes_between_members_as_percent_of_their_mean_size": 3.7}, "LDA against r²SCAN+rVV10": {"on_each_member's_sign": {"agree": 3, "disagree": 0}, "on_each_pair's_order": {"agree": 3, "disagree": 0}, "mean_difference": -16.7, "mean_absolute_difference_as_percent_of_the_mean_size": 7.5, "mean_absolute_difference_in_changes_between_members_as_percent_of_their_mean_size": 3.7}}}]}